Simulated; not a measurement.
{"series": "A metal's adatom takes a ligand from the terrace and desorbs (the metal and its face: Al on RuAl(110); the element that it takes: Cl; its other ligands, which are O atoms: 0; the atoms of that element on the cell's terrace: 4)", "what_changes": "the atoms of that element that it already has", "about": "These values are gathered from the members' own records, and the series may have further members that aren't given here. A pair of members is compared in the methods that have both. The methods disagree on it if two put it in opposite orders, each by more than any stated margin, and it's otherwise too close to tell if one is within that margin. Signs are counted likewise. A percentage is null where the mean size is within the margin. Agreement between methods doesn't show that they're right.", "quantities": [{"quantity": "the barrier to the ligand's uptake, from the lowest earlier minimum, in eV", "methods_and_checks": ["Plane-wave PAW DFT on slabs in the DFT code, with no zero-point terms. A learned potential proposed the structures, r²SCAN+rVV10 converged them, and any other method is a single point on those. This sort of step hasn't been checked against measurements. In a related check of 14 measured bonds of H, O, Cl and I atoms to metals, r²SCAN+rVV10 overbound by a mean 12% (28% in the four with a halogen), where RPBE erred by 5%. RPBE has no dispersion term, so can put a state that dispersion binds, as it does a large adsorbed molecule, far too high. The methods' agreement is therefore also counted without it. Each member's path starts from just one arrangement. So a difference of several tenths of an eV, or as much as a barrier itself, may only reflect the side from which the ligand comes, or a missed path."], "members": [{"member": "1", "note": "Its own record lists a doubt. It counts from a form of the surface 0.12 eV below the prepared one.", "r²SCAN+rVV10": 0.35, "rev-vdW-DF2": 0.28, "RPBE": 0.19}, {"member": "2", "note": "Its own record lists a doubt. Its path ends 0.22 eV above the lowest adsorbed product found.", "r²SCAN+rVV10": 0.28, "rev-vdW-DF2": 0.27, "RPBE": 0.24}], "agreement": {"margin": 0.03, "all methods but RPBE": {"on_each_member's_sign": {"agree": 2, "disagree": 0}, "on_each_pair's_order": {"agree": 0, "disagree": 0, "too_close_to_tell": 1}}, "all methods": {"on_each_member's_sign": {"agree": 2, "disagree": 0}, "on_each_pair's_order": {"agree": 0, "disagree": 1}}, "rev-vdW-DF2 against r²SCAN+rVV10": {"on_each_member's_sign": {"agree": 2, "disagree": 0}, "on_each_pair's_order": {"agree": 0, "disagree": 0, "too_close_to_tell": 1}, "mean_difference": -0.04, "mean_absolute_difference_as_percent_of_the_mean_size": 12.7, "mean_absolute_difference_in_changes_between_members_as_percent_of_their_mean_size": 85.7}, "RPBE against r²SCAN+rVV10": {"on_each_member's_sign": {"agree": 2, "disagree": 0}, "on_each_pair's_order": {"agree": 0, "disagree": 1}, "mean_difference": -0.1, "mean_absolute_difference_as_percent_of_the_mean_size": 31.7, "mean_absolute_difference_in_changes_between_members_as_percent_of_their_mean_size": 171.4}}}, {"quantity": "the reaction energy of the ligand's uptake, to the lowest adsorbed product found, in eV", "methods_and_checks": ["Plane-wave PAW DFT on slabs in the DFT code, with no zero-point terms. A learned potential proposed the structures, r²SCAN+rVV10 converged them, and any other method is a single point on those. This sort of step hasn't been checked against measurements. In a related check of 14 measured bonds of H, O, Cl and I atoms to metals, r²SCAN+rVV10 overbound by a mean 12% (28% in the four with a halogen), where RPBE erred by 5%. RPBE has no dispersion term, so can put a state that dispersion binds, as it does a large adsorbed molecule, far too high. The methods' agreement is therefore also counted without it."], "members": [{"member": "1", "note": "Its own record lists a doubt. It counts from a form of the surface 0.12 eV below the prepared one.", "r²SCAN+rVV10": 0.27, "RPBE": 0.1}, {"member": "2", "note": "Its own record lists a doubt.", "r²SCAN+rVV10": -0.07, "rev-vdW-DF2": -0.09, "RPBE": -0.14}]}, {"quantity": "the desorption energy of the lowest adsorbed product found, in eV", "methods_and_checks": ["Plane-wave PAW DFT on slabs in the DFT code, with no zero-point terms. A learned potential proposed the structures, r²SCAN+rVV10 converged them, and any other method is a single point on those. This sort of step hasn't been checked against measurements. In a related check of 14 measured bonds of H, O, Cl and I atoms to metals, r²SCAN+rVV10 overbound by a mean 12% (28% in the four with a halogen), where RPBE erred by 5%. RPBE has no dispersion term, so can put a state that dispersion binds, as it does a large adsorbed molecule, far too high. The methods' agreement is therefore also counted without it."], "members": [{"member": "1", "note": "Its own record lists a doubt.", "r²SCAN+rVV10": 3.82, "rev-vdW-DF2": 3.51, "RPBE": 2.65}, {"member": "2", "note": "Its own record lists a doubt.", "r²SCAN+rVV10": 2.59, "rev-vdW-DF2": 2.37, "RPBE": 1.08}], "agreement": {"margin": 0.03, "all methods but RPBE": {"on_each_member's_sign": {"agree": 2, "disagree": 0}, "on_each_pair's_order": {"agree": 1, "disagree": 0}}, "all methods": {"on_each_member's_sign": {"agree": 2, "disagree": 0}, "on_each_pair's_order": {"agree": 1, "disagree": 0}}, "rev-vdW-DF2 against r²SCAN+rVV10": {"on_each_member's_sign": {"agree": 2, "disagree": 0}, "on_each_pair's_order": {"agree": 1, "disagree": 0}, "mean_difference": -0.265, "mean_absolute_difference_as_percent_of_the_mean_size": 8.3, "mean_absolute_difference_in_changes_between_members_as_percent_of_their_mean_size": 7.3}, "RPBE against r²SCAN+rVV10": {"on_each_member's_sign": {"agree": 2, "disagree": 0}, "on_each_pair's_order": {"agree": 1, "disagree": 0}, "mean_difference": -1.34, "mean_absolute_difference_as_percent_of_the_mean_size": 41.8, "mean_absolute_difference_in_changes_between_members_as_percent_of_their_mean_size": 27.6}}}, {"quantity": "the reaction energy, to the product in the gas, in eV", "methods_and_checks": ["Plane-wave PAW DFT on slabs in the DFT code, with no zero-point terms. A learned potential proposed the structures, r²SCAN+rVV10 converged them, and any other method is a single point on those. This sort of step hasn't been checked against measurements. In a related check of 14 measured bonds of H, O, Cl and I atoms to metals, r²SCAN+rVV10 overbound by a mean 12% (28% in the four with a halogen), where RPBE erred by 5%. RPBE has no dispersion term, so can put a state that dispersion binds, as it does a large adsorbed molecule, far too high. The methods' agreement is therefore also counted without it."], "members": [{"member": "1", "note": "Its own record lists a doubt. It counts from a form of the surface 0.12 eV below the prepared one.", "r²SCAN+rVV10": 4.09, "rev-vdW-DF2": 3.74, "RPBE": 2.75}, {"member": "2", "note": "Its own record lists a doubt.", "r²SCAN+rVV10": 2.51, "rev-vdW-DF2": 2.28, "RPBE": 0.94}], "agreement": {"margin": 0.03, "all methods but RPBE": {"on_each_member's_sign": {"agree": 2, "disagree": 0}, "on_each_pair's_order": {"agree": 1, "disagree": 0}}, "all methods": {"on_each_member's_sign": {"agree": 2, "disagree": 0}, "on_each_pair's_order": {"agree": 1, "disagree": 0}}, "rev-vdW-DF2 against r²SCAN+rVV10": {"on_each_member's_sign": {"agree": 2, "disagree": 0}, "on_each_pair's_order": {"agree": 1, "disagree": 0}, "mean_difference": -0.29, "mean_absolute_difference_as_percent_of_the_mean_size": 8.8, "mean_absolute_difference_in_changes_between_members_as_percent_of_their_mean_size": 7.6}, "RPBE against r²SCAN+rVV10": {"on_each_member's_sign": {"agree": 2, "disagree": 0}, "on_each_pair's_order": {"agree": 1, "disagree": 0}, "mean_difference": -1.45, "mean_absolute_difference_as_percent_of_the_mean_size": 44.1, "mean_absolute_difference_in_changes_between_members_as_percent_of_their_mean_size": 14.6}}}]}